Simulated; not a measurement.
{"material": "amorphous SiO₂/largely crystalline HfO₂ with an oxide layer of 50% Al and 50% W", "family": "dipole layers between amorphous silica and largely crystalline hafnia", "design": {"dopant": "Al", "codopant": "W", "share": 50}, "added_cations_1e14_per_cm2": {"Al": 3.63, "W": 3.63}, "method": "Learned potentials made this structure. NEP89 quenched the two films, and PET-MAD relaxed them, and then, with every mass set to 25 u, melted the middle of the stack at 5000 K, held it at 3200 K for 4.5 ps, cooled it to 1400 K in 9 ps and then to 100 K, and relaxed it. r²SCAN at 500 eV (PAW, Γ point, dipole correction) then relaxed it for up to 12 steps, towards 0.12 eV/Å. Atoms tagged 0 stayed where the potentials put them, and those tagged 2 moved as one body. The undoped stacks' and crystalline oxides' values were calculated beforehand in the DFT code, with the same PAW files. A threshold shift is the vacuum step of a blank, which is the same stack with a layer of HfO₂, less this stack's.", "check_against_measurements": "This method missed its check: for six elements, differences between mean shifts were 0.32 V off, where 0.25 was allowed and predicting no change gives 0.44. That supports a large change's direction, and not its size. The other quantities are unchecked. Measured with Al alone, in other stacks: +40 mV for each 10¹⁴/cm² (Suarez-Segovia et al., IEEE Electron Device Letters), and +0.12 V for 0.56 nm of its oxide (Zheng et al., IEEE Transactions on Electron Devices, 2022). No measured shift was compared for W.", "limits": "There is no silicon channel, gate metal or fixed charge, and the layer was put at the interface by hand. The potentials have no explicit long-range electrostatics. PET-MAD's energies favour large dipoles more than r²SCAN's do, so it probably exaggerates differences between layers. The slab's free faces can set its gap. The melt's height is fixed by an assumed volume for each oxide, which the added thickness mostly repeats.", "note": "This is one small glass. Its step scatters from glass to glass by 0.6 to 1.2 V, depending on the layer, so only the mean of many is a prediction. A state's shares are as the DFT code divides it among the atoms, and another division would give other shares.", "zero_of_the_shifts": "The blank only adds HfO₂ to HfO₂, which should shift nothing, yet its vacuum step lies 0.26 ± 0.05 V from that of the stack with no layer, for an unknown cause. So the zero of these shifts is unsure by about that much, and those from the blank were mostly more negative than the measured ones.", "threshold_shift_of_all_cells_V": {"mean": 0.095, "standard_error": 0.073, "cells": 124, "mean_from_the_stack_with_no_layer": 0.362}, "r2SCAN": {"vacuum_step_hafnia_less_silica_eV": -0.864, "slab_gap_eV": 3.143, "highest_filled_state_shares": {"O": 0.93, "Si": 0.0, "Hf": 0.01, "W": 0.01, "Al": 0.05}, "lowest_empty_state_shares": {"O": 0.39, "Si": 0.0, "Hf": 0.07, "W": 0.53, "Al": 0.01}, "threshold_shift_V": 0.317, "largest_force_left_eV_per_angstrom": 0.056, "dopants": {"Al": {"effective_coordination_number": 3.89, "oxygen_bond_angstrom": 1.782, "share_of_its_oxygens_on_Si": 0.23, "share_of_its_oxygens_on_Hf": 0.38}, "W": {"effective_coordination_number": 4.7, "oxygen_bond_angstrom": 1.85, "share_of_its_oxygens_on_Si": 0.33, "share_of_its_oxygens_on_Hf": 0.48}}, "Si_O_Si_bridges": 42, "oxygens_on_one_Si": 11, "O_O_bonds": 0}, "structure_from_the_learned_potentials": {"cell_angstrom": [10.5, 10.5, 30.0], "elements": "O O Si Si O O O O O Si O O O Si Si Si O O Si O Si O O Si O Si O Si O O O O O O O Si Si O Si O Si Si Si O O O Si Si O Si O O O O Si O O Si O O O O O O Si O O O O O Si O Hf O O O O Hf Hf Hf O O O O O Hf O Hf O Hf O O O O Hf Hf O O Hf O O O Hf Hf Hf O O O O Hf O O Hf O O Hf Hf O O O O O O O O Hf O Hf O O O O Hf O O O Hf Hf O Hf O O Hf O W O W Al W O O W O O O Al O O O O O O O O O O O Al O Al", "tags": "01011100010100111110101100111011011000000010000101000001101110110101001122121222111121212111222212121112122211222112112212211112111212212221121211111111111111111111111111", "positions_angstrom": [[4.548, 9.423, 6.469], [9.904, 3.494, 9.516], [1.286, 8.733, 9.078], [0.497, 2.376, 10.0], [8.383, 9.162, 15.043], [3.182, 1.913, 12.832], [8.358, 1.677, 8.64], [8.595, 7.397, 7.933], [8.01, 4.345, 7.745], [5.269, 6.591, 10.258], [7.079, 8.586, 5.98], [10.398, 1.267, 10.996], [4.397, 6.359, 8.856], [4.321, 5.8, 7.36], [5.246, 8.695, 12.35], [3.123, 0.413, 12.227], [8.655, 7.412, 12.874], [9.136, 5.95, 10.153], [2.58, 4.614, 14.415], [0.946, 1.65, 8.622], [0.166, 6.294, 10.455], [2.76, 8.645, 8.391], [5.924, 1.331, 9.876], [7.365, 10.4, 15.355], [8.089, 6.135, 5.753], [7.242, 4.876, 6.4], [6.8, 9.217, 12.354], [4.365, 1.802, 9.933], [3.437, 0.648, 10.624], [6.336, 0.711, 5.498], [4.91, 8.059, 10.861], [1.043, 5.951, 11.633], [6.229, 2.314, 7.537], [4.951, 7.491, 13.383], [1.305, 9.125, 18.608], [0.662, 1.818, 7.011], [0.393, 9.435, 6.404], [3.767, 2.085, 8.471], [6.037, 2.273, 5.939], [2.039, 2.406, 6.435], [8.977, 3.139, 8.208], [6.831, 1.205, 8.537], [0.365, 10.346, 11.604], [0.237, 0.528, 6.105], [6.647, 10.227, 7.916], [4.456, 2.57, 5.798], [3.451, 2.866, 7.054], [8.32, 8.704, 11.989], [1.895, 8.942, 5.962], [2.94, 3.173, 11.828], [9.952, 2.892, 6.926], [6.951, 3.549, 5.428], [3.434, 4.455, 7.336], [9.718, 8.455, 5.81], [8.378, 7.651, 6.345], [4.233, 3.163, 10.83], [1.672, 3.106, 10.82], [3.227, 8.516, 6.817], [9.521, 9.767, 12.256], [2.516, 7.011, 16.863], [1.612, 10.461, 12.638], [3.613, 6.975, 6.489], [7.508, 1.382, 14.799], [5.382, 5.635, 11.681], [6.135, 9.835, 6.419], [6.732, 6.513, 9.611], [0.512, 7.299, 9.255], [9.374, 6.403, 15.632], [0.296, 9.447, 8.017], [5.799, 5.492, 6.794], [8.204, 7.102, 9.467], [1.112, 9.44, 10.484], [1.476, 0.184, 23.043], [5.31, 8.938, 22.563], [0.724, 8.713, 15.571], [0.107, 0.188, 24.515], [1.184, 7.393, 20.804], [9.313, 1.934, 24.143], [1.475, 7.184, 23.041], [9.313, 8.932, 24.145], [6.398, 1.803, 18.908], [9.184, 0.236, 20.714], [0.915, 2.658, 18.698], [7.285, 10.427, 17.023], [5.356, 7.187, 24.522], [2.132, 7.152, 18.983], [8.167, 0.184, 24.571], [5.237, 5.261, 20.409], [2.587, 1.934, 22.759], [9.946, 5.673, 20.351], [3.525, 5.78, 19.513], [5.606, 4.266, 18.592], [0.108, 7.187, 24.516], [8.167, 3.685, 24.57], [4.06, 8.933, 24.146], [6.724, 7.184, 23.048], [6.06, 7.101, 20.848], [0.06, 5.44, 22.558], [2.774, 0.039, 19.145], [7.835, 1.934, 22.759], [9.442, 9.736, 18.4], [6.38, 9.171, 18.841], [7.65, 3.552, 18.972], [1.475, 3.684, 23.042], [5.267, 8.961, 20.52], [8.167, 7.183, 24.572], [5.356, 0.186, 24.52], [7.836, 5.435, 22.758], [8.9, 1.962, 18.813], [5.132, 1.948, 20.496], [7.838, 8.934, 22.759], [5.356, 3.686, 24.522], [4.059, 5.434, 24.148], [1.063, 5.359, 19.229], [9.144, 3.785, 20.554], [4.06, 1.933, 24.148], [7.774, 0.272, 19.15], [0.089, 4.189, 16.694], [0.061, 8.939, 22.559], [5.309, 5.439, 22.564], [10.408, 1.524, 16.188], [0.107, 3.686, 24.514], [2.915, 3.685, 24.57], [4.074, 0.22, 20.684], [3.736, 2.035, 18.948], [10.283, 2.052, 20.42], [6.585, 3.684, 20.864], [6.725, 0.183, 23.048], [6.555, 0.164, 20.917], [0.171, 7.03, 17.698], [4.082, 5.269, 14.736], [2.915, 0.184, 24.57], [0.273, 10.144, 17.0], [0.06, 1.939, 22.557], [2.589, 8.935, 22.755], [9.13, 7.476, 20.389], [9.312, 5.434, 24.144], [6.724, 3.685, 23.048], [5.309, 1.94, 22.564], [2.478, 3.896, 19.523], [1.28, 0.33, 20.634], [2.914, 7.184, 24.569], [10.32, 9.063, 20.328], [2.588, 5.435, 22.757], [5.595, 9.237, 17.057], [3.554, 8.524, 19.602], [0.906, 6.995, 16.084], [4.578, 3.084, 17.616], [5.527, 5.653, 13.616], [1.25, 3.449, 21.017], [3.997, 3.669, 20.888], [1.163, 2.742, 16.786], [4.068, 9.996, 17.517], [5.418, 7.544, 16.928], [2.85, 3.705, 17.435], [9.002, 5.056, 16.799], [8.711, 5.272, 18.546], [2.789, 4.404, 12.831], [1.869, 0.824, 17.358], [6.285, 4.017, 13.929], [7.789, 3.806, 16.572], [6.846, 6.41, 14.583], [1.471, 5.764, 14.768], [4.243, 9.895, 12.736], [2.045, 3.248, 15.148], [5.274, 2.592, 16.167], [8.369, 8.435, 10.376], [6.767, 2.904, 15.376], [5.844, 9.72, 15.248], [8.336, 7.428, 14.579]]}, "structure_after_r2SCAN": {"cell_angstrom": [10.5, 10.5, 30.0], "elements": "O O Si Si O O O O O Si O O O Si Si Si O O Si O Si O O Si O Si O Si O O O O O O O Si Si O Si O Si Si Si O O O Si Si O Si O O O O Si O O Si O O O O O O Si O O O O O Si O Hf O O O O Hf Hf Hf O O O O O Hf O Hf O Hf O O O O Hf Hf O O Hf O O O Hf Hf Hf O O O O Hf O O Hf O O Hf Hf O O O O O O O O Hf O Hf O O O O Hf O O O Hf Hf O Hf O O Hf O W O W Al W O O W O O O Al O O O O O O O O O O O Al O Al", "tags": "01011100010100111110101100111011011000000010000101000001101110110101001122121222111121212111222212121112122211222112112212211112111212212221121211111111111111111111111111", "positions_angstrom": [[4.548, 9.423, 6.469], [9.914, 3.539, 9.488], [1.286, 8.733, 9.078], [0.562, 2.476, 9.966], [8.4, 9.418, 14.821], [3.093, 2.072, 12.754], [8.358, 1.677, 8.64], [8.595, 7.397, 7.933], [8.01, 4.345, 7.745], [5.248, 6.738, 10.219], [7.079, 8.586, 5.98], [10.539, 1.403, 11.029], [4.397, 6.359, 8.856], [4.321, 5.8, 7.36], [5.246, 8.897, 12.228], [3.094, 0.55, 12.209], [8.546, 7.582, 12.699], [9.07, 6.056, 10.203], [2.618, 4.889, 14.211], [0.946, 1.65, 8.622], [0.11, 6.352, 10.492], [2.76, 8.645, 8.391], [5.926, 1.312, 9.874], [7.411, 10.695, 15.085], [8.089, 6.135, 5.753], [7.242, 4.876, 6.4], [6.781, 9.46, 12.156], [4.385, 1.83, 9.921], [3.387, 0.736, 10.601], [6.336, 0.711, 5.498], [4.86, 8.225, 10.766], [0.964, 5.994, 11.68], [6.229, 2.314, 7.537], [5.017, 7.702, 13.279], [1.329, 9.486, 18.315], [0.662, 1.818, 7.011], [0.393, 9.435, 6.404], [3.767, 2.085, 8.471], [6.037, 2.273, 5.939], [2.039, 2.406, 6.435], [8.977, 3.139, 8.208], [6.831, 1.205, 8.537], [0.401, 10.435, 11.577], [0.237, 0.528, 6.105], [6.647, 10.227, 7.916], [4.456, 2.57, 5.798], [3.451, 2.866, 7.054], [8.292, 8.907, 11.846], [1.895, 8.942, 5.962], [2.994, 3.328, 11.72], [9.952, 2.892, 6.926], [6.951, 3.549, 5.428], [3.434, 4.455, 7.336], [9.718, 8.455, 5.81], [8.378, 7.651, 6.345], [4.322, 3.21, 10.783], [1.756, 3.294, 10.668], [3.227, 8.516, 6.817], [9.506, 9.927, 12.174], [2.556, 7.347, 16.582], [1.629, 10.495, 12.636], [3.613, 6.975, 6.489], [7.586, 1.66, 14.5], [5.377, 5.804, 11.61], [6.135, 9.835, 6.419], [6.703, 6.71, 9.57], [0.512, 7.299, 9.255], [9.439, 6.687, 15.378], [0.296, 9.447, 8.017], [5.799, 5.492, 6.794], [8.195, 7.216, 9.463], [1.098, 9.481, 10.465], [1.482, 0.559, 22.73], [5.316, 9.313, 22.25], [0.773, 9.035, 15.271], [0.113, 0.563, 24.202], [1.198, 7.757, 20.5], [9.318, 2.308, 23.83], [1.481, 7.559, 22.728], [9.318, 9.307, 23.832], [6.425, 2.155, 18.617], [9.199, 0.586, 20.41], [0.942, 2.984, 18.407], [7.296, 10.781, 16.735], [5.362, 7.562, 24.208], [2.156, 7.514, 18.69], [8.173, 0.558, 24.258], [5.247, 5.624, 20.096], [2.593, 2.309, 22.446], [9.962, 6.025, 20.033], [3.543, 6.138, 19.2], [5.606, 4.604, 18.276], [0.114, 7.562, 24.203], [8.173, 4.059, 24.257], [4.066, 9.308, 23.833], [6.73, 7.559, 22.734], [6.062, 7.469, 20.538], [0.066, 5.815, 22.245], [2.787, 0.4, 18.857], [7.841, 2.309, 22.446], [9.461, 10.08, 18.092], [6.382, 9.535, 18.529], [7.664, 3.897, 18.659], [1.481, 4.059, 22.729], [5.28, 9.327, 20.216], [8.173, 7.558, 24.259], [5.362, 0.561, 24.207], [7.842, 5.81, 22.445], [8.922, 2.31, 18.513], [5.146, 2.311, 20.186], [7.844, 9.308, 22.446], [5.362, 4.061, 24.209], [4.065, 5.808, 23.835], [1.084, 5.716, 18.929], [9.153, 4.141, 20.243], [4.066, 2.308, 23.835], [7.798, 0.626, 18.846], [0.094, 4.469, 16.422], [0.067, 9.313, 22.246], [5.315, 5.814, 22.251], [10.408, 1.816, 15.877], [0.113, 4.06, 24.201], [2.921, 4.06, 24.257], [4.09, 0.581, 20.383], [3.756, 2.381, 18.646], [10.294, 2.414, 20.119], [6.596, 4.062, 20.552], [6.731, 0.558, 22.735], [6.569, 0.521, 20.608], [0.206, 7.4, 17.418], [4.114, 5.492, 14.643], [2.921, 0.559, 24.257], [0.294, 10.454, 16.695], [0.066, 2.314, 22.244], [2.595, 9.309, 22.442], [9.147, 7.832, 20.081], [9.318, 5.809, 23.831], [6.73, 4.059, 22.734], [5.315, 2.314, 22.251], [2.496, 4.258, 19.215], [1.297, 0.69, 20.338], [2.92, 7.559, 24.256], [10.335, 9.417, 20.024], [2.593, 5.809, 22.444], [5.591, 9.581, 16.767], [3.568, 8.885, 19.313], [0.948, 7.321, 15.808], [4.583, 3.423, 17.3], [5.561, 5.866, 13.532], [1.261, 3.816, 20.706], [4.01, 4.034, 20.579], [1.168, 3.023, 16.498], [4.054, 10.338, 17.195], [5.405, 7.89, 16.646], [2.862, 4.04, 17.126], [9.03, 5.345, 16.513], [8.727, 5.631, 18.241], [2.95, 4.623, 12.652], [1.886, 1.164, 17.049], [6.338, 4.24, 13.732], [7.817, 4.086, 16.332], [6.865, 6.611, 14.541], [1.532, 6.057, 14.516], [4.265, 10.084, 12.693], [2.038, 3.508, 14.866], [5.327, 2.832, 15.915], [8.403, 8.616, 10.246], [6.828, 3.142, 15.146], [5.887, 10.036, 14.96], [8.316, 7.672, 14.413]]}, "run_times": ["melt and quench of 2 cells with the learned potential PET-MAD, 64 runs (170 atoms): 2,884 to 5,459 s each on 4 vCPUs (AMD EPYC).", "r²SCAN relaxation, 127 runs (170 atoms): 126 to 1,342 s each on 16 vCPUs (AMD EPYC, Intel Xeon).", "HSE06 single point, 4 runs (170 atoms): 478 to 1,537 s each on 16 vCPUs (AMD EPYC, Intel Xeon)."]}